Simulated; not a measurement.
{"formula": "Mn5Sn7", "space_group": "I4mm", "property": "plasma frequency and Fermi velocity", "method": {"name": "r²SCAN", "program": "The DFT code and BoltzTraP2 26.3.1", "known_error": "In our tests on 28 metals, its plasma frequencies missed the measured ones by 13% in the median and were mostly too high, most of all in the magnets Fe and FeSn, at 1.7 and 2.6 times the measured."}, "notes": ["BoltzTraP2 interpolated the bands from 244 irreducible k-points. The sums over the Fermi surface are at 300 K, without spin–orbit coupling. The plasma frequency is Drude's, unscreened. All electrons are taken to have one mean free path λ, which isn't calculated. Correlations that make electrons heavier are left out.", "These are the figures of the magnetic order that is given, and can change much with that order.", "The remaining notes are on the crystal's structure and ground state.", "r²SCAN puts grey tin, the reference for Sn, about 0.1 eV per atom too far below white tin, the metal (against the real difference in Mehl et al., arXiv:2010.07168). So a metal's formation energy can be about 0.1 eV too high for each Sn atom, as our fit to measured intermetallics also finds, with a wide scatter. That changes its energy above the hull only where elemental Sn is a competing phase.", "A non-collinear magnetic order, of which none was calculated, may be lower.", "r²SCAN can give a metal moments that are too large, or that the real one lacks, and can choose the wrong order.", "r²SCAN's large moments on Mn made several metals' volumes over 5% too large in our tests."], "caution": "The crystal's structure or ground state is in some doubt; see the notes after the results.", "values": {"plasma_frequency_eV": 2.91, "rms_fermi_velocity_1e5_m_per_s": 3.72, "resistivity_times_mean_free_path_1e-16_ohm_m2": 23.7, "lowest_plasma_frequency_eV": 2.5, "highest_plasma_frequency_eV": 3.6, "resistivity_times_mean_free_path_along_best_axis_1e-16_ohm_m2": 17.2, "resistivity_times_mean_free_path_along_worst_axis_1e-16_ohm_m2": 29.2, "spin_polarisation_of_current_percent": -9}, "structure": {"cell": {"a": 8.767, "c": 6.633}, "sites": [["Mn", "2a", 0, 0, 0], ["Mn", "8d", 0.2267, 0, 0.2991], ["Sn", "2a", 0, 0, 0.5994], ["Sn", "4b", 0, 0.5, 0.043], ["Sn", "8c", 0.2157, 0.2157, 0.9664]], "relaxed_in": "r²SCAN", "starting_structure": "a calculated one from the Alexandria database"}, "ground_state": {"method": "r²SCAN", "program": "dft", "energy_above_hull_meV_per_atom": 79, "magnetic_order": "ferrimagnetic", "kind_of_order_is_decided_in_this_method": false}, "notes_on_the_results": {"notes": ["The plasma frequency is 2.50 eV in the ab plane and 3.60 along c, with a root mean square of 2.91.", "The resistivity times λ is 29.2 × 10⁻¹⁶ Ω m² in the ab plane and 17.2 along c, with a harmonic mean of 23.7.", "The mean plasma frequency is 1.96 eV for the majority spin and 2.15 eV for the minority spin, which add in squares. In these sums the two spins have 0.22 and 0.27 states per eV and atom, with root-mean-square velocities of 3.74 and 3.71 × 10⁵ m/s. With one relaxation time, the current's spin polarisation is 9%, in favour of the minority spin.", "The remaining notes are on the crystal's structure and ground state.", "The magnetic order is undecided, since the lowest states are too close to rank with confidence."]}, "run_times": {"this_property": ["r²SCAN single point with band energies, 5 runs (12 atoms, 320 k-points, spin-polarised): from 29 s (bands at 40 k-points) to 79 s (bands at 320 k-points) on 16 vCPUs (AMD EPYC), summing to 4.7 min.", "BoltzTraP2, band interpolation and Boltzmann transport, 3 runs (12 atoms, 14 bands): from 4 s (40 irreducible k-points) to 6 s (244 irreducible k-points) on 4 vCPUs (Intel Xeon), summing to 16 s.", "Together these used 76 vCPU-minutes."]}}